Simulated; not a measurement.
{"formula": "Cu8O7", "space_group": "Cm", "property": "magnetic ground state among collinear orders", "method": {"name": "r²SCAN", "program": "dft", "known_error": "On oxides and halides that come out as metals without a U in our tests, it told rightly whether a magnet has a net moment or is an antiferromagnet in 25 of 44, and gave moments to 32 of 38 that have no magnetic order. Its competing phases and elements may have used one too. Put on one zero, their energies agreed within 0.13 meV per atom in nine of ten, but about one magnetic run in fifty ended in another state."}, "notes": ["The moments are spins alone, and a site's is that within a sphere whose radius is about 0.4 of its atom's shortest bond.", "A label such as Cu1 counts that element's sites, in the structure's order.", "The polarisation is averaged over about 0.1 eV, and is negative since it favours the spin of the negative moments.", "r²SCAN binds monovalent Cu in oxides too weakly against divalent Cu and the metal, by about 0.1 eV for each Cu atom in our test against measurement. So it makes Cu₂O unstable against CuO and Cu, though the real one is stable.", "Without a U, r²SCAN can turn an insulating oxide or halide with moments into a metal.", "r²SCAN can give a metal moments that are too large, or that the real one lacks, and can choose the wrong order."], "caution": "Some of these results are doubtful; see the notes after them.", "structure": {"cell": {"a": 11.775, "b": 5.762, "c": 5.724, "beta": 120.57}, "sites": [["Cu", "2a", 0, 0, 0], ["Cu", "2a", 0.2394, 0, 0.4792], ["Cu", "2a", 0.4833, 0, 0.0041], ["Cu", "2a", 0.7452, 0, 0.5123], ["Cu", "4b", 0.2365, 0.2459, 0.0183], ["Cu", "4b", 0.4941, 0.25, 0.5019], ["O", "2a", 0.0627, 0, 0.369], ["O", "2a", 0.2993, 0, 0.9114], ["O", "2a", 0.4199, 0, 0.6184], ["O", "2a", 0.5601, 0, 0.3906], ["O", "2a", 0.6704, 0, 0.1207], ["O", "2a", 0.8089, 0, 0.8906], ["O", "2a", 0.932, 0, 0.6249]], "relaxed_in": "r²SCAN", "starting_structure": "a calculated one from the Materials Project"}, "values": {"magnetic_order": "ferrimagnetic", "kind_of_order_is_decided_in_this_method": false, "net_moment_μB_per_formula_unit": 0.0, "site_moments_μB": {"Cu1": 0.3, "Cu2": 0.19, "Cu3": -0.56, "Cu4": 0.54, "Cu5": 0.34, "Cu6": -0.57, "O1": -0.08, "O2": 0.06, "O3": -0.22, "O4": -0.16, "O5": 0.04, "O6": 0.43, "O7": -0.04}, "spin_polarisation_at_fermi_level_percent": -100, "whole_band_gap_of_the_insulating_spin_eV": 0.69, "list_of_orders": [{"order": "spins opposed in half of the Cu5–Cu6 pairs at 2.88 Å, none of the Cu1–Cu4 pairs at 2.88 Å and none of the Cu6–Cu6 pairs at 2.89 Å", "energy_meV_per_magnetic_atom": -17.2}, {"order": "the ground state's order (spins opposed in all of the Cu5–Cu6 pairs at 2.88 Å, none of the Cu1–Cu4 pairs at 2.88 Å and none of the Cu6–Cu6 pairs at 2.89 Å)", "energy_meV_per_magnetic_atom": -17.0}, {"order": "spins opposed in half of the Cu5–Cu6 pairs at 2.88 Å, none of the Cu1–Cu4 pairs at 2.88 Å and all of the Cu6–Cu6 pairs at 2.89 Å", "energy_meV_per_magnetic_atom": -14.8}, {"order": "parallel spins", "energy_meV_per_magnetic_atom": 0}]}, "ground_state": {"method": "r²SCAN", "program": "dft", "energy_above_hull_meV_per_atom": 76}, "notes_on_the_results": {"notes": ["By their coarse meshes of k-points, the list's energies can be several meV off.", "The magnetic order is undecided, since the lowest states are too close to rank with confidence. One of them has a net moment of 2.0 μB per formula unit, and the values are for another. Spins are parallel out to 2.83 Å, and opposed in all of the Cu5–Cu6 pairs at 2.88 Å and in all of the Cu1–Cu3 pairs at 2.89 Å. That leaves out the Cu atoms with smaller moments.", "This is the lowest state found from 54 collinear starts. The list's distances and energies, per magnetic atom, are from rougher runs with fewer k-points, on the structure relaxed from parallel spins. With the two compared states relaxed and with the full k-points, this state lies 19.2 meV per magnetic atom below parallel spins. The list leaves out further states, from −13.3 up. The atoms that count as magnetic here are 7/8 of the Cu.", "It is a half-metal, with its gap in the spin of the positive moments."]}}